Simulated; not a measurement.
{"formula": "Ti5H6", "space_group": "Immm", "property": "optical response and colour of a metal", "method": {"name": "r²SCAN", "program": "dft", "known_error": "In our tests on 21 metals, its reflectance near 633 nm missed the measured one by 4 percentage points in the median, but by 19 to 28 in copper, TiN and AuAl₂, and in an earlier test by 38 in VN."}, "notes": ["The spectrum is that of independent particles, without local fields or spin–orbit coupling. The free electrons' damping isn't calculated, but taken as 0.1 eV. The transitions between bands are smeared by 0.1 eV, and their lifetimes, which would smooth peaks and dips, are left out.", "A reflectance is a flat surface's at normal incidence, and the colour is that of its mirror reflection in daylight. They and ε are means over polarisations. The film is free-standing and has that mean ε, and the sunlight is AM1.5G. The sphere is far smaller than the wavelength, and a value for a range is a mean over photon energy. The dip is the lowest clear local minimum from 390 to 750 nm, and its place is only rough.", "These are the figures of the magnetic order that is given, and can change much with that order. The plasma energy and colour can be far off if the moments are false.", "The lowest plasmon is taken as the first energy at which ε₁ rises through zero with an ε₂ under 2, or under 5 if that zero is sharp. The strongest peak of energy loss can lie far higher. Over 8 eV ε₁ often grazes zero, so the plasmon can be many eV wide, and another zero could have counted. Its energy hasn't been tested against measurement."], "caution": "The crystal's structure or ground state is in some doubt; see the notes after the results.", "structure": {"cell": {"a": 2.967, "b": 4.498, "c": 15.102}, "sites": [["Ti", "2a", 0, 0, 0], ["Ti", "4i", 0, 0, 0.1954], ["Ti", "4i", 0, 0, 0.4015], ["H", "4h", 0, 0.2497, 0.5], ["H", "8l", 0, 0.2444, 0.3017]], "relaxed_in": "r²SCAN", "starting_structure": "a calculated one from the Alexandria database"}, "values": {"unscreened_plasma_energy_of_free_electrons_eV": 2.78, "least_unscreened_plasma_energy_over_polarisations_eV": 1.85, "polarisation_of_plasmon_and_onset": "along b", "lowest_plasmon_eV": 12.93, "interband_onset_eV": null, "reflectance_percent": {"450 nm": 49, "550 nm": 49, "633 nm": 51, "650 nm": 51}, "permittivity_at_633_nm": {"ε1": 1.9, "ε2": 18}, "dip_in_reflectance": {"wavelength_nm": 480, "reflectance_percent": 49}, "interband_ε2": {"0.5 eV": 42, "0.75 eV": 38, "1 eV": 36, "1.25 eV": 30, "1.5 eV": 21, "2 eV": 18, "3 eV": 15, "5 eV": 3.8}, "colour_CIELAB": {"L*": 76, "a*": 1, "b*": 0, "C*": 1}, "sunlight_absorbed_by_an_opaque_piece_percent": 44, "daylight_through_a_10_nm_film_percent": 26, "width_of_hyperbolic_range_eV": 0.0, "absorption_of_a_small_sphere_in_water_um2_per_um3": {"400 to 700 nm": 15, "700 to 1350 nm": 6.0}, "mean_interband_ε2_from_800_to_2500_nm": 33}, "ground_state": {"method": "r²SCAN", "program": "dft", "energy_above_hull_meV_per_atom": 11, "magnetic_order": "ferromagnetic", "kind_of_order_is_decided_in_this_method": false}, "notes_on_the_results": {"notes": ["The free electrons' plasma energy is 2.78 eV (2.7 along a, 3.5 along b and 1.8 along c). The plasmon is given for light polarised along b, where the crystal conducts best. That polarisation's ε₁ first rises through zero at 1.98 eV, but with an ε₂ of 12 that is too damped to count as a plasmon. The lowest zero that is sharp, or has little loss, is the plasmon at 12.93 eV.", "For light polarised along b, the ε₂ of the transitions between bands is already over 1 at 0.3 eV, the lowest energy that is looked at, so no onset is given. A clear window, in which it stays under 1 just above the plasmon, is looked for only where the plasmon lies under 5 eV.", "At 633 nm, by axis, ε is −0.09 + 21i along a, −0.14 + 12i along b and 5.9 + 22i along c. Depending on the polarisation, it reflects 54% along a, 45% along b and 52% along c, a contrast of 9 points.", "Between 0.5 and 5 eV, a small sphere of it in water absorbs with its most prominent peak at 4.63 eV, where its cross-section for each volume is 104 μm² per μm³ and ε is −2.3 + 3.9i for the polarisation that absorbs most. The sphere's plasmon needs ε₁ near −3.5 and a small ε₂.", "From 0.3 eV, the lowest energy that is looked at, to 2.13 eV, ε₁ is negative for one polarisation and positive for another, and that is the widest of several such stretches. But to count as hyperbolic it has to be larger in size than ε₂ in both, and no such range is 0.05 eV wide. Within that stretch it comes nearest at 0.48 eV, where ε is 23 + 44i along a, −94 + 61i along b and 33 + 43i along c.", "The remaining notes are on the crystal's structure and ground state.", "The crystal's relaxation began in space group C2/m with 11 atoms in the primitive cell, and ended within 0.03 Å of the higher symmetry of space group Immm.", "The magnetic order is undecided, since the lowest states are too close to rank with confidence. DFT often gives a metal weak moments that the real one lacks, so this one's may not be real."]}, "run_times": {"this_property": ["r²SCAN single point with independent-particle optics (11 atoms, 972 k-points, 96 bands, k·p interpolation between the k-points, spin-polarised): 1.9 min on 16 vCPUs (Intel Xeon)."]}}